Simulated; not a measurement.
{"material": "amorphous As₃₁Sb₂₈Si₇Se₃₄", "family": "infrared chalcogenide glasses", "design": {"base": "Se", "second": "Sb", "second_percent": 28, "third": "As", "third_percent": 31, "fourth": "Si", "fourth_percent": 7}, "nominal_atomic_percent": {"As": 31.0, "Sb": 28.0, "Se": 34.0, "Si": 7.0}, "method": "One cell of this glass, which learned potentials quenched from the melt and DFT then relaxed. One cell's values scatter about the glass's. The melts were cooled under a load, which was chosen to bring six trial glasses near their measured densities. So fast a quench leaves more disorder than a real glass has, and the composition may really crystallise or unmix. VASP then calculated the cells in r²SCAN+rVV10 at one k-point, without spin. A cell counts as relaxed if no force is over 0.15 eV/Å. A learned potential proposes how the ions follow a strain or a field, and directions in which it slides are pinned. That can leave one cell's modulus a fifth too high. The moduli are Voigt's averages, an upper bound. Neighbours are counted within 0.4 Å of the sum of their covalent radii but not across four-membered rings, and their means are over the atoms. The mean bond length averages each kind of bond's median. The formation energy is from the elements' crystals and molecules, whose runs had their own cutoff and k-meshes, with no correction. The electrons' responses are plain r²SCAN's. The spectrum is of independent electrons on a finer mesh, with the empty bands raised by HSE06's shift. Tauc's line is fitted where α is 100,000 to 400,000 per cm. The index is at 1550 nm, from that spectrum alone. The index leaves out the defects' absorption, below the Tauc gap or under 0.25 eV in r²SCAN. A nearly gapless cell's index can be a fifth from the others'.", "check_against_measurements": {"summary": "Against measurements on chalcogenide films and glasses, this method's mean error, and its root-mean-square error in a change, were: density 3% low and 4% (32 cases, and 1 with no value); Young's modulus 14% low and 20% (32 cases); index 7% high and 11% (18 cases); dielectric constant κ 4% high and 24% (8 cases, and 2 with no value); Tauc gap 22% low and 29% (27 cases). Over amorphous materials of all sorts, they were 1% high and 2% for 50 bond lengths, and 1% high and 13% for 53 coordination numbers. Between like materials the Tauc gap did no better than predicting no change. There were too few cases to judge dielectric constant κ. No formation energy or thermal conductivity was compared.", "properties": {"density": {"bar": "met", "least_change_taken_as_resolved": "10%"}, "Young's modulus": {"bar": "missed, with an error in a change of 20%, against a bar of 13% and 44% for predicting no change", "least_change_taken_as_resolved": "22%"}, "refractive index": {"bar": "missed, with an error in a change of 11%, against a bar of 3.5% and 22% for predicting no change", "least_change_taken_as_resolved": "13%"}, "mean bond length": {"bar": "missed, with an error in a change of 2.7% among films, against a bar of 2% and 22% for predicting no change", "least_change_taken_as_resolved": "4%"}, "mean coordination number": {"bar": "missed, with an error in a change of 13% (15% among films), against a bar of 10% and 69% for predicting no change", "least_change_taken_as_resolved": "17%"}}, "failed": {"Tauc gap, between like materials": "an error in a change of 29%, against a bar of 9% and 24% for predicting no change"}}, "atoms_in_the_cell": {"As": 32, "Sb": 28, "Se": 35, "Si": 7}, "density_g_per_cm3": 5.004, "youngs_modulus_gpa": 22.987, "mean_coordination": 2.725, "mean_bond_length_angstrom": 2.567, "formation_energy_ev_per_atom": -0.059, "bulk_modulus_gpa": 20.251, "shear_modulus_gpa": 8.768, "failures": [], "structure_from_the_learned_potential": {"cubic_cell_side_angstrom": 14.191, "positions_angstrom": {"As": [[4.573, 11.514, 1.21], [12.806, 13.981, 9.017], [7.348, 13.127, 0.725], [9.976, 3.743, 4.836], [7.902, 9.347, 0.554], [5.85, 8.041, 5.593], [12.434, 1.377, 4.797], [3.795, 13.762, 7.032], [0.782, 10.363, 2.382], [12.6, 8.252, 11.951], [5.577, 13.339, 4.021], [6.558, 4.434, 4.017], [10.692, 0.71, 8.083], [7.945, 11.995, 6.569], [12.381, 11.848, 5.763], [4.921, 9.835, 3.024], [3.594, 4.344, 1.728], [7.723, 5.708, 11.222], [12.756, 10.539, 11.052], [10.757, 10.757, 4.183], [9.593, 3.858, 2.415], [13.996, 1.969, 8.743], [3.646, 13.418, 2.528], [8.508, 6.528, 9.028], [4.806, 7.763, 1.647], [8.005, 11.391, 13.345], [11.604, 10.513, 7.712], [7.942, 7.875, 4.245], [8.233, 5.276, 5.581], [11.035, 13.89, 5.866], [2.544, 5.081, 13.791], [12.739, 8.566, 6.676]], "Sb": [[0.648, 0.43, 3.888], [12.866, 5.341, 13.664], [1.143, 13.262, 6.401], [9.187, 12.672, 8.883], [1.154, 10.986, 11.575], [2.037, 8.176, 14.097], [5.193, 1.395, 5.449], [12.439, 2.977, 6.894], [0.306, 7.936, 8.802], [5.981, 7.206, 8.209], [2.342, 4.931, 10.108], [5.476, 14.124, 13.266], [4.629, 11.507, 5.811], [9.076, 0.914, 0.112], [2.518, 2.296, 8.595], [14.097, 3.877, 11.427], [11.9, 2.514, 1.985], [7.565, 10.327, 3.033], [12.628, 8.936, 3.835], [12.21, 0.855, 11.423], [3.92, 12.761, 9.51], [9.403, 9.747, 6.299], [7.136, 6.368, 2.14], [8.645, 13.639, 4.574], [8.518, 4.044, 8.055], [12.267, 11.903, 13.362], [12.128, 5.405, 4.801], [1.895, 2.58, 13.067]], "Se": [[11.145, 6.79, 6.806], [5.92, 10.899, 12.202], [9.572, 2.571, 10.539], [10.405, 13.251, 12.028], [0.001, 5.353, 1.741], [11.455, 3.162, 13.66], [1.62, 11.548, 9.097], [1.317, 3.021, 4.455], [13.612, 12.226, 2.39], [4.139, 4.584, 12.037], [7.637, 1.253, 6.218], [2.099, 11.259, 5.029], [0.68, 1.773, 1.044], [2.872, 8.423, 7.461], [2.102, 8.389, 11.547], [6.228, 3.142, 9.049], [13.826, 9.108, 0.536], [12.283, 6.923, 9.984], [7.116, 13.81, 10.06], [11.1, 7.08, 3.003], [6.094, 7.393, 11.81], [0.477, 5.672, 7.485], [9.528, 6.168, 12.775], [1.651, 6.999, 4.191], [6.62, 2.209, 12.64], [6.313, 9.728, 8.831], [7.898, 2.197, 2.103], [14.14, 13.628, 12.579], [10.321, 9.298, 0.388], [3.183, 0.8, 10.608], [9.254, 9.48, 10.828], [3.841, 4.891, 6.513], [2.394, 10.933, 0.441], [11.036, 0.101, 1.706], [4.421, 1.069, 1.178]], "Si": [[2.298, 6.58, 6.4], [6.961, 9.301, 10.956], [7.46, 1.841, 10.514], [1.393, 3.564, 2.258], [5.021, 5.945, 4.857], [3.575, 6.327, 3.098], [10.285, 8.295, 12.507]]}}, "structure_relaxed_by_dft": {"cubic_cell_side_angstrom": 14.276, "positions_angstrom": {"As": [[4.62, 11.538, 1.163], [12.786, 14.064, 9.036], [7.44, 13.212, 0.687], [10.047, 3.709, 4.819], [8.003, 9.362, 0.514], [5.926, 8.036, 5.645], [12.445, 1.479, 4.978], [3.92, 13.825, 7.15], [0.718, 10.308, 2.375], [12.785, 8.237, 12.04], [5.586, 13.494, 3.941], [6.563, 4.376, 4.066], [10.588, 0.728, 8.251], [7.93, 12.135, 6.568], [12.367, 11.962, 5.688], [5.011, 9.871, 3.028], [3.585, 4.416, 1.775], [7.861, 5.67, 11.192], [12.858, 10.553, 11.193], [10.741, 10.88, 4.113], [9.745, 3.903, 2.377], [13.896, 2.069, 9.045], [3.656, 13.485, 2.429], [8.637, 6.525, 9.006], [4.889, 7.761, 1.684], [8.137, 11.429, 13.412], [11.59, 10.614, 7.647], [8.05, 7.872, 4.309], [8.29, 5.249, 5.577], [11.035, 14.023, 5.971], [2.474, 5.206, 13.963], [12.699, 8.629, 6.663]], "Sb": [[0.55, 0.552, 4.086], [12.86, 5.484, 14.002], [1.31, 13.421, 6.5], [9.16, 12.689, 8.92], [1.181, 11.078, 11.622], [2.232, 8.321, 14.031], [5.19, 1.398, 5.443], [12.432, 3.078, 7.098], [0.227, 8.116, 8.787], [6.087, 7.195, 8.268], [2.23, 4.978, 10.236], [5.558, 14.167, 13.312], [4.694, 11.632, 5.742], [9.175, 0.91, 14.256], [2.334, 2.243, 8.792], [14.086, 4.093, 11.711], [12.034, 2.456, 1.987], [7.641, 10.314, 2.995], [12.612, 9.022, 3.842], [12.22, 0.715, 11.489], [3.818, 12.78, 9.64], [9.368, 9.889, 6.257], [7.216, 6.32, 2.224], [8.725, 13.742, 4.555], [8.617, 4.02, 8.033], [12.264, 11.905, 13.506], [12.173, 5.415, 4.9], [1.919, 2.721, 13.151]], "Se": [[11.098, 6.862, 6.839], [6.087, 10.944, 12.186], [9.629, 2.499, 10.63], [10.414, 13.188, 12.055], [14.156, 5.268, 2.024], [11.577, 3.199, 13.779], [1.498, 11.658, 9.116], [1.466, 2.989, 4.521], [13.63, 12.155, 2.32], [4.063, 4.954, 12.151], [7.652, 1.29, 6.143], [2.141, 11.421, 5.033], [0.811, 1.745, 1.048], [2.955, 8.528, 7.62], [2.171, 8.512, 11.468], [6.309, 3.168, 9.045], [14.049, 8.922, 0.522], [12.458, 6.932, 10.031], [7.099, 13.882, 10.085], [11.115, 7.131, 3.063], [6.317, 7.419, 11.846], [0.47, 5.854, 7.473], [9.726, 6.109, 12.714], [1.774, 7.221, 4.254], [6.583, 2.196, 12.636], [6.46, 9.737, 8.83], [8.037, 2.261, 1.994], [14.132, 13.629, 12.768], [10.429, 9.258, 0.361], [2.987, 0.702, 10.786], [9.443, 9.504, 10.868], [3.818, 4.961, 6.565], [2.379, 11.025, 0.465], [11.069, 0.077, 1.649], [4.481, 1.075, 1.088]], "Si": [[2.357, 6.733, 6.487], [7.146, 9.335, 10.955], [7.488, 1.817, 10.525], [1.42, 3.563, 2.305], [5.06, 5.948, 4.913], [3.611, 6.386, 3.161], [10.435, 8.266, 12.539]]}}, "run_times": ["melt and quench on a learned NEP in LAMMPS, and an anneal on PET-MAD-S 1.6, 6 runs (98 to 102 atoms): 1,476 to 1,625 s each on 4 vCPUs (AMD EPYC).", "r²SCAN+rVV10 relaxation in VASP, 6 runs (98 to 102 atoms): 451 to 1,785 s each on 16 vCPUs (AMD EPYC, Intel Xeon).", "r²SCAN response to a field in VASP, with no result: 8,598 s on 16 vCPUs (AMD EPYC).", "r²SCAN+rVV10 elastic constants in VASP, 6 runs (98 to 102 atoms): 693 to 1,774 s each on 16 vCPUs (AMD EPYC, Intel Xeon).", "HSE06 levels in VASP, 4 runs (98 to 102 atoms): 114 to 225 s each on 16 vCPUs (AMD EPYC, Intel Xeon).", "r²SCAN optical spectrum in VASP, 4 runs (98 to 102 atoms): 529 to 780 s each on 16 vCPUs (AMD EPYC).", "r²SCAN response to a field in VASP, 3 runs (98 to 102 atoms): 1,682 to 3,262 s each on 16 vCPUs (AMD EPYC, Intel Xeon).", "r²SCAN+rVV10 force constants in VASP, 2 runs (98 to 102 atoms): 382 to 912 s each on 16 vCPUs (AMD EPYC, Intel Xeon)."]}